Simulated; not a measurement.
{"film": "amorphous In–Ga oxide (In:Ga = 1:2)", "defect": "one H in an oxygen vacancy", "method": "Plane-wave PAW DFT in VASP 6.6.1, with the potentials In_d, Ga_d_GW, Zn, O and H, at 450 eV, in a periodic amorphous cell of about 72 metal atoms, made self-consistent at the one k-point (¼, ¼, ¼). Each run begins with a rough one in PBEsol, which in a charged cell gives a BRMIX warning, as it starts from neutral atoms. Every run is a single point at a structure that r²SCAN relaxed in our DFT code, in a cell that a learned potential had quenched. A defect's structure is a minimum from a search about one site. It needn't be the lowest there, nor its charge the stable one. The cell has one defect for about 100 O, and a uniform background cancels any charge. Its O are matched to the perfect film's by the least movement, which also names any vacant site, and a distance from the defect is from the nearest of that site and its H. r²SCAN and LAK are meta-GGAs, and HSE06 is a screened hybrid. A quadrupole coupling, as NMR sees it, is C_Q = eQV_zz/h, where V_zz is the largest principal value in size of the electric field gradient at the nucleus, with the atoms at rest and no spin. η is that tensor's asymmetry, from 0 to 1, and near 1 the sign of C_Q means little. Q is 2.85783 for ²H, −25.58 for ¹⁷O, 772 for ¹¹⁵In, 107 for ⁷¹Ga and 122 for ⁶⁷Zn, in mb (Pyykkö, Mol. Phys. 116, 1328, 2018), the last good to 8%. The cores are frozen, so their polarisation is left out. The atoms described are any H, any hydroxyl's O, the nearest metal to any H on metal and, where electrons are trapped, the nearby metal or pair of metals whose spheres gain most s electrons in r²SCAN. Beside an H, those must also match the metals that hold the electrons in our DFT code. If that leaves no O or no metal, the most changed one is added, which is that within 4 Å whose 1s level the defect moves most, up or down. In, Ga and Zn count as bonded to O within 2.65, 2.35 and 2.5 Å, and to H within 2.45, 2.2 and 2.25, and H to O within 1.3.", "film's_making": "The film is modelled by 8 cubic, periodic and stoichiometric cells of 180 atoms, with no surface and no hydrogen of their own. A learned potential cooled each from a melt, at 10 K/ps from 1,900 to 700 K, at no pressure. r²SCAN relaxed the cells to zero pressure, though a cube keeps a shear stress of about 1 GPa, and aged them: it put a vacancy (neutral, and +2) or a proton at each O, or a hydride beside each metal atom, relaxed, undid that and relaxed again, and kept any form that was over 0.04 eV lower with no O–O or metal–metal bond. A wider search can still find lower ones. A sputtered or ALD film isn't made so, and its structure may differ.", "known_errors": "Against PySCF's r²SCAN with all electrons in 11 small molecules, the gradients at In, Ga and Zn were on average 10 to 12% too small with the usual potentials, and 2 to 4% with semicore ones, which free the next s and p shells. With either they were about 4% too small at O, and 3% too large at H. In four cells of amorphous InGaZnO₄, semicore potentials raised In's by 10%, Ga's by 9% and Zn's by 4%. No value here is corrected for that. In five defects' cells with the usual potentials, a cutoff of 600 eV or four k-points moved an element's in r²SCAN by under 1% on average. No larger cell was tried, and no second code has repeated a film.", "lab_check": "Against seven measured couplings of Zn, Ga and O in crystalline oxides and hydroxides, r²SCAN's median miss was 20%, which misses our bar of 15%, LAK's 20% and HSE06's 18%. r²SCAN's were 20 to 26% too small at three Ga, 43% at the one Zn, and up to 17% too large at three O. With semicore potentials, which we tried afterwards, its median miss was 18%. We found none at In or H, or in a film.", "series": "Quadrupole couplings: single H atoms in oxygen vacancies in amorphous In–Ga oxide (In:Ga = 1:2)", "cell": {"name": "cell 2, site 164", "atoms_with_no_defect": "In24 Ga48 O108", "side_Å": 13.1, "film's_density_g/cm³": 5.82}, "charge": "−1", "hydrogen_is": "H on metal", "metals_about_the_vacant_site_in_the_perfect_film": "In2Ga", "atoms_within_4_Å_of_the_defect_or_described_below,_by_their_numbers_in_this_cell,_xyz_in_Å": "the vacant site: -0.36 -0.97 -0.64; H 179: 0.00 0.00 0.00; Ga 46: 0.92 -1.53 -0.01; In 7: -1.21 1.23 -0.48; In 1: -1.58 -2.50 -0.79; O 164: -2.72 -0.43 -0.69; O 97: 0.62 -1.54 1.86; O 102: 2.46 -0.42 -0.24; O 84: 0.78 2.33 -0.69; O 163: 1.40 -1.05 -2.86; O 178: -2.07 1.16 1.60; Ga 35: -0.18 -0.32 -3.58; In 21: -0.91 -0.30 2.87; Ga 25: 2.66 1.51 -0.41; O 171: -0.60 1.30 -2.73; O 167: 2.00 -3.05 -0.78; O 144: -1.80 -1.11 -3.47; Ga 69: 1.65 -2.94 -2.58; O 78: -2.58 -1.32 2.07; O 174: 0.81 1.40 3.32; O 134: -3.39 -2.71 -1.88; Ga 68: -3.59 -0.86 -2.46; Ga 24: -3.59 -0.05 0.97; O 166: -2.14 -3.99 0.65; O 107: -2.48 2.83 -1.03; O 157: 0.23 -3.58 -3.55; Ga 29: 0.51 2.97 -2.56", "about_this_form": ["A wider search in r²SCAN has since found a lower form at this site and charge.", "Its H is bonded as at charge +1, and metals nearby trap the two further electrons. Except in Ga-rich films with no In, such forms nearly always lie over their site's form at +1 in HSE06, even with the Fermi level at the conduction edge."], "nuclei": [{"nucleus": "²H of atom 179", "is": "an H on metal", "neighbours_(and_how_many_O_each_metal_has)": "Ga at 1.79 Å (3 O), In at 1.79 Å (5 O); nearest O at 2.50 and 2.50 Å", "C_Q_MHz": {"r²SCAN": 0.083, "LAK": 0.086, "HSE06": 0.086}, "η": {"r²SCAN": 0.03, "LAK": 0.03, "HSE06": 0.03}}, {"nucleus": "¹⁷O of atom 78", "is": "the most changed O within 4 Å", "neighbours_(and_how_many_O_each_metal_has)": "Ga at 1.96 Å (5 O), In at 2.11 Å (6 O), In at 2.11 Å (6 O)", "from_the_defect_Å": 3.52, "in_the_perfect_film": "Ga at 2.11 Å (5 O), In at 2.18 Å (6 O), In at 2.18 Å (6 O), In at 2.31 Å (5 O)", "moved_from_there_Å": 0.33, "in_the_perfect_film_in_r²SCAN": {"C_Q_MHz": -2.26, "η": 0.86}, "C_Q_MHz": {"r²SCAN": 4.66, "LAK": 4.29, "HSE06": 4.94}, "η": {"r²SCAN": 0.39, "LAK": 0.41, "HSE06": 0.38}}, {"nucleus": "⁷¹Ga of atom 46", "is": "the nearest metal to an H on metal", "neighbours": "O at 1.89, 1.91 and 2.02 Å; H at 1.79 Å; nearest metal In at 2.79 Å", "from_the_defect_Å": 1.54, "in_the_perfect_film": "O at 1.82, 1.84, 1.85 and 1.90 Å; nearest metal Ga at 3.07 Å", "moved_from_there_Å": 0.33, "in_the_perfect_film_in_r²SCAN": {"C_Q_MHz": -13.0, "η": 0.84}, "C_Q_MHz": {"r²SCAN": 13.6, "LAK": 14.0, "HSE06": 14.3}, "η": {"r²SCAN": 0.55, "LAK": 0.66, "HSE06": 0.53}}, {"nucleus": "¹¹⁵In of atom 1", "is": "a metal with a share of the trapped electrons", "neighbours": "O at 2.13, 2.15 and 2.36 Å; nearest metal Ga at 2.79 Å", "from_the_defect_Å": 1.96, "in_the_perfect_film": "O at 2.06, 2.11, 2.12, 2.14 and 2.31 Å; nearest metal Ga at 3.08 Å", "moved_from_there_Å": 0.69, "s_electrons_gained_in_r²SCAN": 0.21, "in_the_perfect_film_in_r²SCAN": {"C_Q_MHz": 309, "η": 0.62}, "C_Q_MHz": {"r²SCAN": -392, "LAK": -403, "HSE06": -417}, "η": {"r²SCAN": 1.0, "LAK": 0.95, "HSE06": 0.98}}], "other_atoms_within_4_Å": {"columns": "the atom (and its neighbours), its distance from the defect in Å, C_Q in MHz in the perfect film in r²SCAN, the same here in r²SCAN, LAK and HSE06, and η here in r²SCAN", "rows": ["In 7 (5 O and 1 H, was 6 O) 1.79 138 -321 -321 -335 0.66", "O 164 (In2Ga2) 2.41 2.40 2.71 2.62 2.79 0.69", "O 97 (In2Ga) 2.50 5.89 6.17 5.71 6.48 0.24", "O 102 (Ga3) 2.50 6.26 6.23 5.88 6.41 0.08", "O 84 (In2Ga2) 2.55 1.89 -2.38 -2.38 -2.38 0.52", "O 163 (Ga3) 2.84 6.68 6.17 5.87 6.36 0.22", "O 178 (In3Ga) 2.86 2.16 1.87 1.79 1.92 0.46", "Ga 35 (4 O) 3.02 -16.3 -14.4 -14.3 -14.9 0.69", "In 21 (6 O) 3.03 170 156 152 165 0.55", "Ga 25 (5 O) 3.08 -15.5 -14.8 -15.0 -15.5 0.98", "O 171 (In2Ga2) 3.09 -2.55 -2.21 -2.10 -2.28 0.57", "O 167 (InGa2) 3.16 6.43 6.28 5.94 6.45 0.44", "O 144 (InGa2) 3.18 5.09 4.91 4.61 5.10 0.46", "Ga 69 (4 O) 3.42 -15.5 -18.9 -19.1 -19.9 0.57", "O 174 (InGa2) 3.69 4.62 4.67 4.41 4.83 0.51", "O 134 (In2Ga, was In2Ga2) 3.71 -3.52 4.58 4.37 4.75 0.65", "Ga 68 (6 O) 3.71 -16.1 -19.9 -20.1 -20.5 0.66", "Ga 24 (5 O) 3.72 20.6 21.3 21.4 21.9 0.25", "O 166 (In2Ga) 3.74 -4.53 3.84 3.42 4.09 0.86", "O 107 (InGa2) 3.90 5.07 5.00 4.75 5.17 0.13", "O 157 (InGa2) 3.96 -5.28 -5.34 -5.04 -5.50 0.87", "Ga 29 (5 O, was 6 O) 3.96 26.2 25.0 25.3 25.6 0.41"]}, "run_times": ["r²SCAN ground state, with core levels and field gradients, in VASP, 2 runs (180 atoms): 741 to 780 s each on 16 vCPUs (AMD EPYC, Intel Xeon).", "LAK ground state, with core levels and field gradients, in VASP (180 atoms): 759 s on 16 vCPUs (Intel Xeon).", "HSE06 ground state, with core levels and field gradients, in VASP (180 atoms): 4,003 s on 16 vCPUs (Intel Xeon)."]}